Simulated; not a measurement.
{"formula": "CuHg2GaTe4", "space_group": "I-42m", "property": "relaxed structure and formation energy", "method": {"name": "r²SCAN+rVV10", "program": "dft", "known_error": "On compounds with a large volume per atom in our tests, it missed measured formation enthalpies by 0.06 eV per atom and volumes by 1.7% on average. Its competing phases and elements may have used any of our builds. Put on one zero, their energies agreed within 0.13 meV per atom in nine of ten, but about one magnetic run in fifty ended in another state."}, "notes": ["A learned potential took the relaxation's first steps, and DFT finished it. No distortion of lower symmetry was looked for, except any that an order of spins or orbitals brings, so the crystal may be unstable against one.", "The hull is built from a list of measured and predicted phases of these elements, in the same method. Most of those were relaxed by a learned potential and then loosely by DFT, which in a few left the potential's cell as it was.", "In our tests the cohesive energies of 22 transition metals missed by 0.4 eV per atom on average, and a compound carries its elements' errors in proportion.", "r²SCAN+rVV10 puts Cu's and Ag's filled d levels too high, so such a compound's gap is typically 0.6 to 1.1 eV too narrow, and can close."], "caution": "Some of these results are doubtful; see the notes after them.", "structure": {"cell": {"a": 6.214, "c": 12.686}, "sites": [["Cu", "2a", 0, 0, 0], ["Hg", "4d", 0, 0.5, 0.25], ["Ga", "2b", 0, 0, 0.5], ["Te", "8i", 0.245, 0.245, 0.1117]], "relaxed_in": "r²SCAN+rVV10", "before_relaxation": {"source": "a calculated one, made by putting other elements into a structure from the Materials Project or the Crystallography Open Database and relaxing it with the learned potential PET-OMat", "space_group": "I-42m", "cell": {"a": 6.367, "c": 12.771}, "sites": [["Cu", "2a", 0, 0, 0], ["Hg", "4d", 0, 0.5, 0.25], ["Ga", "2b", 0, 0, 0.5], ["Te", "8i", 0.2445, 0.2445, 0.1115]]}}, "values": {"formation_energy_eV_per_atom": -0.227, "energy_above_hull_meV_per_atom": 13, "cohesive_energy_eV_per_atom": 2.56, "band_gap_eV": 0.08, "gap_is_direct": true, "least_direct_gap_eV": 0.08, "density_g_per_cm3": 7.08, "volume_Å3_per_atom": 30.61, "magnetic_order": "none", "formation_energy_with_spin_orbit_eV_per_atom": -0.233, "band_gap_with_spin_orbit_eV": 0.0, "states_at_fermi_level_with_spin_orbit_per_eV_per_atom": 0.007, "dimensions_of_bonding": 3, "is_polar": false, "nearest_neighbours_Å": {"Cu–Te": 2.58, "Ga–Te": 2.65, "Hg–Te": 2.81}, "neighbours": {"Cu": "4 Te at 2.58 Å [CuTe₄ tetrahedron]", "Hg": "4 Te at 2.81 Å [HgTe₄ tetrahedron, angles 103 to 113°]", "Ga": "4 Te at 2.65 Å [GaTe₄ tetrahedron, angles 107 to 115°]", "Te": "1 Cu at 2.58 Å, 1 Ga at 2.65 Å and 2 Hg at 2.81 Å"}, "lowest_mixture_of_other_formulas": [{"formula": "HgTe", "space_group": "F-43m", "share_of_atoms": 0.5, "formation_energy_eV_per_atom": -0.161, "structure_is_from": "the Materials Project"}, {"formula": "CuGaTe2", "space_group": "I-42d", "share_of_atoms": 0.5, "formation_energy_eV_per_atom": -0.32, "structure_is_from": "the Materials Project"}], "energy_above_that_mixture_meV_per_atom": 13}, "notes_on_the_results": {"notes": ["The values with spin–orbit coupling rest on a further run, with no atom moved. All the others leave it out. The states at the Fermi level that it has with the coupling are averaged over about 0.1 eV, and the mesh of k-points doesn't resolve so few.", "With a gap as narrow as this crystal's, r²SCAN+rVV10 can put the wrong valley lowest, as it does in Ge.", "Through its 4 Te, Cu shares corners with 8 Hg and 4 Ga. Through its 4 Te, Hg shares corners with 4 Cu, 4 Hg (Hg–Te–Hg 103°) and 4 Ga. Through its 4 Te, Ga shares corners with 4 Cu and 8 Hg.", "The formation energy is relative to fcc Cu, solid Hg, α-Ga and trigonal Te.", "Another structure of this formula, one from Alexandria in space group I-4, lies 13 meV per atom below the crystal. That structure has a formation energy of −0.240 eV per atom and 30.5 Å³ per atom, and is listed with 8 atoms in its primitive cell. On its own mesh of k-points, that structure's gap is 0.1 eV in r²SCAN+rVV10 (a full calculation, which looks between those k-points, may find it up to 1 eV narrower, or closed).", "No lower state came from starting with parallel spins.", "The band gap is direct, at Γ.", "With spin–orbit coupling it has no gap, as the valence and conduction bands touch."]}, "run_times": {"relaxation_and_ground_state": ["r²SCAN+rVV10 single point, 6 runs (8 atoms): from 13 s (147 k-points) to 28 s (392 k-points) on 4 vCPUs, summing to 1.9 min.", "r²SCAN+rVV10 relaxation (8 atoms, 147 k-points, 5 steps): 9 s on 16 vCPUs (AMD EPYC).", "r²SCAN+rVV10 single point with band energies (8 atoms, 200 k-points, bands at 99 k-points): 14 s on 16 vCPUs (AMD EPYC).", "r²SCAN+rVV10 single point with band energies, 2 runs (8 atoms, 200 k-points, bands at 3 k-points): 13 to 14 s each on 4 vCPUs (AMD EPYC).", "r²SCAN+rVV10+SOC single point with band energies, 2 runs (8 atoms, 147 k-points): 19 s (bands at 9 k-points) and 1.9 min (with a search for the band edges over many further k-points) on 16 vCPUs (AMD EPYC).", "r²SCAN+rVV10+SOC single point with density of states (8 atoms, 75 k-points, 600-point k-mesh for the density of states): 66 s on 16 vCPUs (AMD EPYC).", "Together these used 69 vCPU-minutes."]}}